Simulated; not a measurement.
{"formula": "Ag5AsSe4", "space_group": "P1", "property": "refractive index and optical absorption", "method": {"name": "r²SCAN+rVV10 by independent particles, moved to HSE06's gap, without excitons, local fields, phonons or spin–orbit coupling", "program": "dft", "known_error": "In our tests on 54 crystals with direct gaps over 1.2 eV, it missed the refractive index measured below the gap by 3% on average, while Abbe numbers were about a quarter too high, and absorption near the edge was often only half the measured."}, "notes": ["Local fields, which are strong in a molecule or a molecular ion, would lower the index most along its bonds, and can halve the birefringence.", "The onsets share the error of HSE06's gap. In our tests on 80 compounds of Cu or Ag, HSE06 missed the measured gap by 0.35 eV on average, and was usually too narrow.", "Coordinates of k are in the reciprocal axes of the conventional cell.", "The remaining notes are on the crystal's structure and ground state.", "r²SCAN+rVV10 puts Cu's and Ag's filled d levels too high, so such a compound's gap is typically 0.6 to 1.1 eV too narrow, and can close."], "caution": "Some of these results are doubtful; see the notes after them.", "structure": {"cell": {"a": 4.361, "b": 6.647, "c": 7.8, "alpha": 94.12, "beta": 91.54, "gamma": 80.26}, "sites": [["Ag", "1a", 0, 0, 0], ["Ag", "1a", -0.3231, 0.2963, 0.6479], ["Ag", "1a", 0.2505, 0.983, 0.6653], ["Ag", "1a", 1.1072, 0.5625, 0.8159], ["Ag", "1a", 0.4352, -0.0041, 0.2994], ["As", "1a", 0.1121, 0.5599, 0.3138], ["Se", "1a", -0.0777, 0.2426, 0.3501], ["Se", "1a", 0.4154, 0.2237, 0.9179], ["Se", "1a", 0.8449, 0.7511, 0.5593], ["Se", "1a", 0.7465, 0.7, 0.0988]], "relaxed_in": "r²SCAN+rVV10", "starting_structure": "a calculated one from the Alexandria database"}, "values": {"refractive_index_at_long_wavelengths": 3.14, "electronic_permittivity": 9.85, "refractive_index_at_589_nm": 4.04, "refractive_index_at_589_nm_by_polarisation": {"at 26° from a": 3.77, "at 15° from c": 4.09, "at 30° from b": 4.25}, "birefringence_at_long_wavelengths": 0.223, "birefringence_at_589_nm": 0.483, "abbe_number": null, "onset_of_direct_absorption_at_1_per_μm_eV": 1.97, "onset_above_band_gap_eV": 0.43, "onset_of_direct_absorption_at_10_per_μm_eV": 2.22, "direct_absorption_at_589_nm_per_μm": 3.8, "efficiency_of_an_ideal_solar_cell_0.5_μm_thick_by_direct_absorption_percent": 21.7}, "ground_state": {"method": "r²SCAN+rVV10", "program": "dft", "energy_above_hull_meV_per_atom": 28, "magnetic_order": "none"}, "notes_on_the_results": {"notes": ["Every transition is moved up by 0.47 eV, which makes the least direct gap 1.54 eV, as in HSE06. That is also its band gap.", "The transition across r²SCAN+rVV10's least direct gap, at the zone-boundary point k = (0, 0.5, 0), is weak: its Kane energy 2|p|²/m is 0.18 eV, as a mean over polarisations. The first transition at that point whose mean Kane energy is 1 eV or more lies 0.87 eV higher.", "Direct absorption that is under 1 per μm, but can still matter in a thick piece, begins at the least direct gap of 1.54 eV.", "Some polarisation reaches 1 per μm at 1.70 eV, and at 2.05 eV all of them do, a spread of 0.35 eV. The first polarisation lies at 23° from a and the last at 46° from c, 75° apart.", "Up to 9 eV, the mean ε₂, smoothed, has a peak of 13 at 3.6 eV.", "Light of 589 nm lies above the direct gap, so the index there is the real part of a complex one, which we haven't tested and which can change fast with the wavelength. The mean index rises by 0.3205 from 656 to 486 nm, for an Abbe number of 9.5, which doesn't count, since the crystal absorbs at or near those wavelengths.", "Sunlight (AM1.5G) offers 27.7 mA/cm² above the band gap of 1.54 eV, of which a film 500 nm thick on a mirror, with no reflection at its front, absorbs 19.2. With only the radiative loss of a perfect absorber with that gap, a film's efficiency would be 21.7%.", "The remaining notes are on the crystal's structure and ground state.", "The crystal's relaxation moved far from the starting structure."]}, "run_times": {"this_property": ["HSE06 single point with band energies (10 atoms, 72 k-points, bands at 6 k-points): 73 s on 16 vCPUs (AMD EPYC).", "r²SCAN+rVV10 single point with independent-particle optics, 2 runs (10 atoms, 84 k-points): 60 s (1 k-point for the optics, 15 empty bands) and 13 min (43 empty bands) on 4 vCPUs (AMD EPYC).", "Together these used 77 vCPU-minutes."]}}